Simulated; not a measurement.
{"formula": "Cs3Li2GaMo4O16", "space_group": "I-42d", "property": "relaxed structure and formation energy", "method": {"name": "r²SCAN", "program": "dft", "known_error": "On oxides and halides in our tests, it missed measured formation enthalpies by 0.07 eV per atom and volumes by 1% on average. Its competing phases and elements may have used any of our builds. Put on one zero, their energies agreed within 0.13 meV per atom in nine of ten, but about one magnetic run in fifty ended in another state."}, "notes": ["A learned potential took the relaxation's first steps, and DFT finished it. No distortion of lower symmetry was looked for, except any that an order of spins or orbitals brings, so the crystal may be unstable against one.", "The hull is built from a list of measured and predicted phases of these elements, in the same method. Most of those were relaxed by a learned potential and then loosely by DFT, which in a few left the potential's cell as it was.", "In our tests the cohesive energies of 22 transition metals missed by 0.4 eV per atom on average, and a compound carries its elements' errors in proportion.", "A label such as Cs1 counts that element's sites, in the structure's order.", "Our list of phases has no other structure of this formula, so none was compared.", "In a wide-gap oxide of Ti, V, Nb, Ta, Mo or W, the gap in r²SCAN is typically 0 to 15% below the measured edge of absorption, by our tests."], "structure": {"cell": {"a": 12.19, "c": 12.201}, "sites": [["Cs", "4a", 0, 0, 0], ["Cs", "8d", 0.3634, 0.25, 0.125], ["Li", "8d", 0.8757, 0.25, 0.125], ["Ga", "4b", 0, 0, 0.5], ["Mo", "16e", 0.0975, 0.1507, 0.2779], ["O", "16e", 0.0316, 0.6594, 0.0344], ["O", "16e", 0.071, 0.681, 0.4456], ["O", "16e", 0.084, 0.589, 0.6642], ["O", "16e", 0.1583, 0.2196, 0.9621]], "relaxed_in": "r²SCAN", "before_relaxation": {"source": "a calculated one from the Materials Project", "space_group": "I-42d", "cell": {"a": 12.517, "c": 12.462}, "sites": [["Cs", "4a", 0, 0, 0], ["Cs", "8d", 0.3596, 0.25, 0.125], ["Li", "8d", 0.8757, 0.25, 0.125], ["Ga", "4b", 0, 0, 0.5], ["Mo", "16e", 0.0958, 0.1513, 0.2801], ["O", "16e", 0.0313, 0.662, 0.0332], ["O", "16e", 0.0731, 0.6782, 0.4472], ["O", "16e", 0.0841, 0.5866, 0.6653], ["O", "16e", 0.157, 0.2206, 0.9587]]}}, "values": {"formation_energy_eV_per_atom": -2.26, "energy_above_hull_meV_per_atom": 2, "cohesive_energy_eV_per_atom": 5.18, "band_gap_eV": 4.64, "gap_is_direct": true, "least_direct_gap_eV": 4.64, "density_g_per_cm3": 4.11, "volume_Å3_per_atom": 17.43, "magnetic_order": "none", "dimensions_of_bonding": 3, "is_polar": false, "nearest_neighbours_Å": {"Mo–O": 1.73, "Ga–O": 1.82, "Li–O": 1.93, "Cs–O": 3.21}, "neighbours": {"Cs1 and Cs2": "12 O at 3.21 to 3.45 Å [distorted CsO₁₂ cuboctahedron; more O from 4.14 Å]", "Li": "4 O at 1.93 Å [LiO₄ tetrahedron]", "Ga": "4 O at 1.82 Å [GaO₄ tetrahedron]", "Mo": "4 O (1 at 1.73, 2 at 1.75 and 1 at 1.85 Å) [MoO₄ tetrahedron]", "O1 and O4": "1 Mo at 1.75 Å, 1 Li at 1.93 Å and 2 Cs at 3.21 to 3.33 Å", "O2": "1 Mo at 1.73 Å and 3 Cs (1 at 3.23, 1 at 3.36 and 1 at 3.45 Å)", "O3": "1 Ga at 1.82 Å, 1 Mo at 1.85 Å (Ga–O–Mo 143°) and 2 Cs at 3.32 and 3.36 Å"}, "shortest_distances_of_other_pairs_Å": {"Ga–Mo": 3.48, "Li–Mo": 3.5, "Cs–Li": 3.68, "Cs–Ga": 3.79, "Cs–Mo": 3.93}, "lowest_mixture_of_other_formulas": [{"formula": "CsLiMoO4", "space_group": "Cc", "share_of_atoms": 0.538, "formation_energy_eV_per_atom": -2.329, "structure_is_from": "OQMD"}, {"formula": "CsGaMo2O8", "space_group": "P-3", "share_of_atoms": 0.462, "formation_energy_eV_per_atom": -2.184, "structure_is_from": "our own calculations"}], "energy_above_that_mixture_meV_per_atom": 2}, "notes_on_the_results": {"notes": ["Through its 4 O, Li shares corners with 4 Mo. Through its 4 O, Ga shares corners with 4 Mo. Through its 4 O, Mo shares corners with 2 Li and 1 Ga. That count leaves out Cs.", "The formation energy is relative to bcc Cs, bcc Li, α-Ga, bcc Mo and O₂ molecules.", "The relaxed crystal is itself among the listed phases, one from the Materials Project, and the Materials Project or the COD lists a sample in its space group.", "No moments survive from a start with parallel spins.", "The band gap is direct, at Γ. The valence bands are as high at the zone-boundary point k = (0.5, 0, 0.5), to within 0.01 eV. Here k is in the reciprocal axes of the conventional cell."]}, "run_times": {"relaxation_and_ground_state": ["The learned potential PET-MAD, first guess at the structure, which DFT may not use (52 atoms): 27 s on 4 vCPUs (AMD EPYC).", "r²SCAN single point, 2 runs (52 atoms): 22 s (16 k-points, spin-polarised) and 23 s (45 k-points) on 16 vCPUs (AMD EPYC).", "r²SCAN relaxation (52 atoms, 16 k-points, 5 steps): 20 s on 16 vCPUs (AMD EPYC).", "r²SCAN single point with band energies, 2 runs (52 atoms, 16 k-points): 22 s (bands at 11 k-points) and 23 s (bands at 14 k-points) on 16 vCPUs (AMD EPYC).", "Together these used 31 vCPU-minutes."]}}